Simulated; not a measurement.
{"formula": "CaCrF5", "space_group": "C2/c", "property": "altermagnetism and spin splitting", "method": {"name": "r²SCAN+U (U = 1 eV on Cr)", "program": "dft", "known_error": "Its classing of a given order agreed with a second analysis for all 137 antiferromagnets in our tests, and r²SCAN overstated the largest splitting by 40% in the one metal that we set against photoemission (Yang et al., arXiv:2405.12575)."}, "notes": ["These values belong to the calculated collinear order, which may well not be the real one, and another order would have others.", "A mean splitting is over a k-mesh with points where symmetry allows no splitting, which in our tests made it typically 5% too low, and can hide most of a small one.", "The remaining notes are on the crystal's structure and ground state.", "In our tests on five chlorides and bromides, the gap in r²SCAN with a U was up to 1.5 eV too narrow. We have tested no fluoride, whose gap may be several eV too narrow.", "r²SCAN+U can choose the wrong magnetic order, or give one to a crystal that really has none."], "structure": {"cell": {"a": 8.965, "b": 6.459, "c": 7.532, "beta": 114.9}, "sites": [["Ca", "4e", 0, 0.4554, 0.25], ["Cr", "4a", 0, 0, 0], ["F", "4e", 0, 0.0758, 0.25], ["F", "8f", 0.0119, 0.2933, 0.9708], ["F", "8f", 0.23, 0.0213, 0.6185]], "relaxed_in": "r²SCAN+U (U = 1 eV on Cr)", "starting_structure": "a measured one from the Crystallography Open Database"}, "values": {"is_altermagnet": true, "largest_spin_moment_within_a_sphere_μB": 2.37, "wave_type": "d", "mean_splitting_in_the_top_1_eV_of_filled_states_eV": 0.013, "mean_splitting_in_the_bottom_1_eV_of_empty_states_eV": 0.003, "largest_splitting_in_those_filled_states_eV": 0.071, "is_clearly_below_other_sorts_of_order": false, "best_other_order_less_best_altermagnet_meV_per_magnetic_atom": null}, "ground_state": {"method": "r²SCAN+U", "program": "dft", "energy_above_hull_meV_per_atom": 7, "magnetic_order": "antiferromagnetic"}, "notes_on_the_results": {"notes": ["In the calculated order, spins are opposed in all of the Cr–Cr pairs at 3.77 Å. The real crystal's pattern can be another.", "It is an altermagnet, of d-wave type. No translation or inversion takes one spin's atoms to the other's, but a twofold rotation does. So the two spins' bands are split, with a sign that changes across two surfaces through Γ. Of the orders that were searched, the best that isn't an altermagnet came out no higher than it. That compares the best order of each sort on the structure and k-points of the search's rougher runs, and so leaves out what each gains by relaxing. Some planes of its magnetic atoms lie 5.1 Å apart, and with the spins reversed in every other period across those it would be no altermagnet. With no atom moved, that order came out no higher than it.", "The splittings leave out spin–orbit coupling, and are between each band and the same band of the other spin at its k-point. The largest splitting found in the top 1 eV of the filled states is 0.071 eV, between −0.11 and −0.04 eV from the valence top, at the zone-boundary point k = (0.5, 0.5, 0). Bands are paired in order of energy, which understates a splitting where they cross. Here k is in the reciprocal axes of the conventional cell."]}, "run_times": {"this_property": ["r²SCAN+U single point (14 atoms, 48 k-points, spin-polarised): 14 s on 4 vCPUs (AMD EPYC).", "r²SCAN+U single point (28 atoms, 24 k-points, spin-polarised): 15 s on 16 vCPUs (AMD EPYC).", "Together these used 4.9 vCPU-minutes."]}}